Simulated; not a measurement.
{"material": "amorphous As₃₀Ge₁₁Si₁₁Te₄₈", "nominal_atomic_percent": {"As": 30.0, "Ge": 11.0, "Si": 11.0, "Te": 48.0}, "how_its_cells_were_made": "A learned potential (a NEP) cooled 6 melts of about 100 atoms (starting temperature 1200 K) at 0.7 K/ps, under 0.3 GPa, and another, PET-MAD, annealed them. VASP, in r²SCAN+rVV10 without spin, then relaxed each glass's atoms and volume at 0 K. The melts were cooled under a load, which was chosen to bring six trial glasses near their measured densities. So fast a quench leaves more disorder than a real glass has, and the composition may really crystallise or unmix.", "cell": "Number 5 of 6. One cell's values scatter about the glass's.", "atoms_in_the_cell": {"As": 30, "Ge": 11, "Si": 11, "Te": 48}, "structure": {"method": "A learned potential's quench, last relaxed in r²SCAN+rVV10 by our DFT code.", "cubic_cell_side_angstrom": 14.599, "positions_angstrom": {"As": [[13.37, 6.49, 1.37], [12.86, 10.39, 14.52], [13.12, 0.47, 10.26], [2.38, 0.36, 9.21], [14.53, 12.76, 7.35], [5.69, 7.1, 9.5], [12.98, 11.12, 8.39], [13.76, 13.52, 2.23], [6.25, 10.49, 4.02], [7.46, 0.82, 2.81], [12.89, 3.34, 5.72], [4.89, 8.27, 6.63], [11.17, 4.1, 7.38], [14.23, 12.44, 14.11], [11.8, 12.35, 3.14], [9.18, 9.58, 1.23], [5.2, 2.57, 0.46], [13.26, 7.06, 9.13], [11.92, 13.14, 11.3], [10.49, 11.12, 14.3], [8.68, 8.25, 6.83], [4.94, 11.27, 11.79], [10.2, 12.97, 1.31], [5.38, 4.75, 8.63], [5.02, 1.23, 2.55], [6.55, 10.13, 6.44], [0.39, 9.96, 3.3], [6.77, 4.3, 1.34], [13.59, 4.71, 10.0], [7.25, 4.86, 6.99]], "Ge": [[7.77, 8.53, 12.68], [2.12, 1.5, 11.36], [10.99, 5.39, 12.57], [8.68, 1.45, 9.37], [5.26, 11.87, 7.67], [10.2, 0.01, 12.35], [5.95, 13.57, 11.31], [14.02, 8.83, 5.4], [8.31, 4.72, 11.79], [0.03, 7.48, 12.48], [4.73, 6.62, 3.11]], "Si": [[1.27, 4.25, 9.28], [13.65, 0.53, 4.08], [0.96, 7.69, 8.86], [12.89, 10.37, 2.3], [7.99, 7.71, 9.09], [6.84, 6.99, 6.01], [2.92, 12.35, 12.59], [6.15, 3.59, 5.34], [0.36, 13.72, 9.5], [5.39, 12.73, 4.19], [6.82, 14.45, 4.91]], "Te": [[12.77, 14.44, 6.36], [6.83, 10.13, 14.51], [11.67, 8.2, 2.79], [6.64, 3.07, 10.29], [8.05, 3.25, 3.65], [9.65, 5.98, 9.75], [1.19, 9.7, 7.36], [10.4, 2.41, 11.21], [8.35, 2.9, 14.39], [4.87, 13.3, 1.79], [1.38, 1.53, 4.09], [14.37, 1.25, 12.45], [0.53, 5.59, 3.1], [11.87, 10.24, 6.22], [2.03, 5.85, 7.52], [14.0, 4.95, 12.6], [0.75, 11.86, 11.28], [3.39, 8.42, 4.47], [9.67, 2.02, 6.99], [8.77, 11.07, 3.58], [4.02, 4.35, 4.28], [3.51, 12.71, 5.91], [6.09, 6.53, 12.05], [10.84, 4.0, 0.35], [6.97, 13.61, 8.73], [8.03, 13.23, 12.96], [13.2, 5.87, 5.13], [3.77, 0.18, 12.95], [1.01, 2.16, 7.87], [2.88, 3.99, 11.21], [10.82, 12.6, 9.01], [9.5, 7.15, 14.08], [11.85, 2.23, 3.56], [5.41, 1.43, 6.35], [1.56, 1.3, 1.31], [1.03, 12.46, 3.71], [4.41, 6.52, 0.57], [2.2, 7.87, 11.08], [12.62, 8.51, 11.2], [7.28, 6.98, 3.53], [8.59, 13.23, 6.22], [2.87, 3.82, 0.72], [8.23, 9.83, 10.46], [11.56, 0.25, 14.6], [10.17, 6.05, 5.87], [3.73, 10.81, 9.49], [0.67, 7.96, 0.35], [2.0, 11.37, 0.11]]}}, "density": {"method": "The volume that VASP's r²SCAN+rVV10 gave after the learned potential's quench.", "known_error": "It was about 4% under the measured density in 32 chalcogenide glasses and films.", "g_per_cm3": 5.06}, "thermal_conductivity": {"method": "Calculated by the harmonic theory of Allen and Feldman, in r²SCAN+rVV10 without spin, by our plane-wave PAW DFT code. That relaxed the cell's atoms again at its volume, to 0.003 eV/Å, and found its force constants by perturbation theory, at 300 eV and Γ. They were interpolated to 4×4×4 wavevectors, with the long-ranged forces of the Born charges. A mode's diffusivity sums its couplings to the others by the heat flux, and we gave that sum's delta function a Gaussian's standard deviation of 0.35 meV, which is four spacings of the lower half of the modes. The modes have Bose–Einstein statistics, and the structure is frozen at every temperature. Anharmonicity, the long free paths of sound waves, any electrons' heat and a film's interfaces are left out.", "known_error": "It usually reads low, and it failed its check on changes. For about 35 chalcogenide glasses and films at room temperature, it gave a median of about 0.75 of the measured value, and 0.6 to 1.15 for eight in ten. Most bulk selenides read about 0.7, as did Ge₂Sb₂Te₅, the best-measured film, while one laboratory's films and two Te-rich glasses mostly read high. It followed the changes among bulk Ge–Ga–Se glasses, but among like tellurides it did worse than assuming none. Other temperatures are unchecked, and many such glasses soften or crystallise below 600 K.", "at_300_k_w_per_m_k": 0.135, "along_x_y_and_z_at_300_k_w_per_m_k": [0.117, 0.139, 0.147], "by_temperature_w_per_m_k": {"100 K": 0.125, "150 K": 0.131, "200 K": 0.133, "250 K": 0.134, "300 K": 0.135, "400 K": 0.135, "500 K": 0.136, "600 K": 0.136}}, "dielectric_response": {"method": "Perturbation theory in r²SCAN+rVV10 by our DFT code, on one shifted k-point, with the ions' part from the harmonic modes at Γ. One soft mode can dominate that part in a cell.", "known_error": "These weren't checked against measurements, and defect levels in a quenched cell's gap can inflate them. In 99 chalcogenide cells the electronic constant was a median 6% above that of a method in VASP, and the static one 9%. In this cell, the program warned that the k-points may be too few for this response.", "electronic_dielectric_constant": 15.5, "static_dielectric_constant": 25.2, "mean_born_charges_e": {"As": 0.31, "Ge": 2.16, "Si": 1.71, "Te": -1.08}}, "run_times": ["r²SCAN+rVV10 relaxation, perturbation theory with a field and Allen–Feldman sums in our DFT code (100 atoms): 1,228 s on 16 vCPUs (AMD EPYC)."]}